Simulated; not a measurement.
{"formula": "La2Mo2Si2C", "space_group": "C2/m", "property": "orbital make-up of the electronic states", "method": {"name": "r²SCAN, with Löwdin's projections of the states", "program": "our DFT code", "known_error": "In our tests on 61 crystals, our DFT code and VASP agreed within 0.05 eV on a centre and 1 point on a share nine times in ten, but another choice of orbitals often changes a share by 10 to 60% of itself, and typically moves a centre by 0.1 eV, or by 0.3 for an early metal's d and 0.7 for a metal's p."}, "notes": ["Our DFT code projects the states on free atoms' orbitals, made orthogonal by Löwdin's method, and our own script averages over energy, so counts and shares are approximate.", "A shell's centre is the mean energy of the middle 80% of its filled states, over all its element's atoms, and its marks are the means around their 10% and 90% points. Its count includes its share of the bonds, so a formally empty shell has one too.", "Energies are from the Fermi level, and states are counted down to −12 eV, or −17 for La 5d, Mo 4d, Si 3p and C 2p. A shell may have gaps between its marks, so its centre is a mean and needn't be a level. Weight in a distant band can pull a mark far out, and the centre too.", "Densities of states are of both spins, and are converged to about 5%, except beside narrow peaks and in dips. Those at the Fermi level are averaged over about 0.1 eV, so beside a steep edge they take in its tail.", "The rest of the states lies in shells that aren't named, such as most elements' outer s, or in no orbital, as between the atoms. Most metals' empty p shells aren't projected on, so their neighbours' counts and shares take in part of that weight.", "The d shell of La is wide enough to take in part of the neighbours' states, so its weight in the filled states and at the Fermi level can be too high.", "The f shell of La is empty in the free atom, so its count is mixed in from other states, and its weight in the filled states and at the Fermi level depends much on the projection."], "values": {"filled_shells": {"La 5d": {"electrons_per_atom": 2.1, "centre_eV": null, "lower_mark_eV": null, "upper_mark_eV": -0.5}, "La 4f": {"electrons_per_atom": 0.2, "centre_eV": -1.82, "lower_mark_eV": -5.4, "upper_mark_eV": -0.3}, "Mo 4d": {"electrons_per_atom": 5.2, "centre_eV": -2.35, "lower_mark_eV": -5.3, "upper_mark_eV": -0.6}, "Si 3p": {"electrons_per_atom": 2.9, "centre_eV": -2.67, "lower_mark_eV": -5.3, "upper_mark_eV": -1.0}, "C 2p": {"electrons_per_atom": 3.1, "centre_eV": -3.04, "lower_mark_eV": -4.4, "upper_mark_eV": -1.2}}, "states_at_the_fermi_level_per_eV_per_atom": 0.22, "mean_states_per_eV_per_atom_in_ranges_from_the_fermi_level": {"−1.5 to 0 eV": 0.67, "−0.3 to 0 eV": 0.45, "0 to 0.3 eV": 0.23, "0 to 1.5 eV": 0.6}, "shares_at_the_fermi_level_percent": {"Mo 4d": 57, "La 5d": 26, "Si 3p": 5, "La 4f": 4, "C 2p": 2, "the rest": 6}, "states_at_the_fermi_level_per_eV_per_atom_of_its_element": {"La 5d": 0.2, "La 4f": 0.028, "Mo 4d": 0.43, "Si 3p": 0.038, "C 2p": 0.03}}, "structure": {"cell": {"a": 11.389, "b": 3.985, "c": 7.515, "beta": 126.71}, "sites": [["La", "4i", 0.4224, 0, 0.6966], ["Mo", "4i", 0.2035, 0, 0.0765], ["Si", "4i", 0.1378, 0, 0.6854], ["C", "2a", 0, 0, 0]], "relaxed_in": "r²SCAN", "starting_structure": "a calculated one from the Open Quantum Materials Database"}, "ground_state": {"method": "r²SCAN", "program": "our DFT code", "energy_above_hull_meV_per_atom": 0, "magnetic_order": "none"}, "notes_on_the_results": {"notes": ["Part of La 5d lies far down, among the s bands, which pull its lower mark down to −8.0 eV, and can pull its centre too, which comes out at −2.48 eV, so neither is given as a value.", "Within 1.5 eV of the Fermi level the density of states, per eV and atom and averaged over about 0.1 eV, is highest (1.07) at the lower end of that range. Within 1.5 eV of the Fermi level it is lowest (0.18) at +0.05 eV."]}, "run_times": {"this_property": ["Our DFT code, r²SCAN single point with density of states (7 atoms, 10×10×10 k-mesh, 19×19×19 k-mesh for the density of states): 74 s on 16 vCPUs (Intel Xeon)."]}}